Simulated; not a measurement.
{"formula": "CdSnF6", "space_group": "R-3", "property": "point defect", "of": {"defect": "Li on Cd's site"}, "method": {"name": "r²SCAN supercell at one k-point, searched from several starting structures in PBEsol, relaxed in VASP, given its energies by single points in our DFT code, corrected for its size, and set against HSE06's band edges", "program": "VASP 6.6.1 for the supercells' structures, with our DFT code for their energies, our DFT code for the band edges and the permittivity, and pydefect 0.10.1 for the correction", "known_error": "Twenty-four acceptors' levels were 0.26 eV from measured ones on average, and mostly too deep, and localised holes were up to 0.8 eV too deep; formation energies were 0.5 eV off for Schottky and Frenkel pairs, nearly all in halides, and a like calculation of neutral oxygen vacancies was 0.8 eV off. All those tests but the oxygen vacancies' had VASP's energies for the supercells, and not our DFT code's. The cells weren't relaxed again in our DFT code, which would usually change the energies only slightly. A capture's relaxation and emission peak are more sensitive to that."}, "notes": ["Charges from +3 to −1 were calculated, in a supercell of 48 atoms whose images lie 9.5 Å apart. There, at one mean-value k-point, away from Γ, VASP relaxed 15 defect structures with PBEsol, and then, with r²SCAN, the best at each charge that the defect held. A relaxation stops, often at its first step in the second functional, once it is predicted to gain under 4 meV more in the first or 8 meV in the second, and that gain is counted. One that runs out of steps may have up to 50 meV left. The size correction (after Kumagai and Oba) uses a static permittivity of 5.4 to 6.0 by axis.", "The remaining notes are on the crystal's structure and ground state.", "The gap of a halide in r²SCAN is typically 25 to 35% too narrow, by our tests."], "caution": "Some of these results are doubtful; see the notes after them.", "values": {"host_band_gap_eV": 6.25, "stable_charges": [0, -1], "further_charges_may_be_stable": true, "transition_levels": [{"charges": "0/-1", "above_valence_band_eV": 2.53, "below_conduction_band_eV": 3.73, "kind": "hole localised at the defect"}], "formation_energy_with_fermi_level_at_valence_band_top_eV": {"+1": null, "0": 1.12, "-1": 3.65}, "formation_energy_with_fermi_level_in_mid_gap_eV": 0.52, "growth_for_these_energies": {"favours_the_defect": "most", "chemical_potentials_from_elements_at_0_K_eV": {"Li": -5.81, "Cd": -5.89}, "in_equilibrium_with": ["F₂ gas at 1000 K and 1 bar", "solid SnF₄ from the Materials Project", "solid Li₂SnF₆ from the Materials Project"]}, "unpaired_electrons": {"0": 1, "-1": 0}, "capture_of_a_carrier": {"charge_before": 0, "captures": "electron", "zero_phonon_line_eV": 3.73, "relaxation_energy_eV": 2.23, "mean_phonon_energy_meV": 38, "huang_rhys_factor": 58.9, "classical_barrier_to_nonradiative_capture_eV": 0.25, "emission_peak_if_radiative_eV": 1.49, "emission_width_at_300_K_eV": 0.87}}, "structure": {"cell": {"a": 5.287, "c": 14.849}, "sites": [["Cd", "3a", 0, 0, 0], ["Sn", "3b", 0, 0, 0.5], ["F", "18f", 0.0158, 0.3109, 0.5775]], "relaxed_in": "r²SCAN", "starting_structure": "a calculated one from the Materials Project"}, "ground_state": {"method": "r²SCAN", "program": "our DFT code", "energy_above_hull_meV_per_atom": 0, "magnetic_order": "none"}, "notes_on_the_results": {"notes": ["Aligned by the mean electrostatic potential, HSE06's valence-band top lies 1.00 eV below r²SCAN's, and its conduction-band bottom 0.38 eV above r²SCAN's, whose gap is 4.87 eV with the supercell's settings. These values leave out spin–orbit coupling, which hardly changes the ground state's gap. Unless it is said below, a deep level stays put while those edges move, so its depth changes by that edge's shift.", "The formation energies and levels are from single points in our DFT code with r²SCAN, at the same k-point, on the structures that VASP relaxed: the perfect cell's and the defect's at charges of +1 and −1, and also as the trapped hole distorts it. The elements' energies are our DFT code's too, as the chemical potentials are. The structures, the spins, the orbitals that decide which states count and the relaxation that follows a capture are VASP's. So are r²SCAN's own gap and band edges above, and the energy by which the perfect crystal traps a carrier, which therefore compares only roughly with the energies here.", "At the level (0/−1) the hole is localised on a single F (one with 1 Li and 1 Sn neighbours). Its energy is taken from the orbital that it empties, in the distorted cell with that orbital filled, since r²SCAN would spread it out, and moves with the valence-band top from r²SCAN to HSE06. It isn't known whether the defect can turn positive, since no starting structure put a second hole into the first one's distortion.", "At a charge of −1, it has 6 F at 2.07 to 2.11 Å, where Cd had 6 F at 2.23 Å. At a charge of 0 the defect has the localised hole. 95% of its orbital is on one F. The F's bond to Sn, of 1.94 Å, lengthens by 0.35 Å, and its bond to Li, of 2.07 Å, lengthens by 0.35 Å.", "At a charge of +1 it or the atoms near it can rearrange, but the best such structure that was found didn't come out stable: it has 5 F at 1.83 to 2.40 Å, where Cd had 6 F at 2.23 Å (of which 1 F is now 2.58 Å away), and lies 0.7 Å off the site, and one F atom has moved 1.2 Å off its site, and two F have formed a bond of 1.44 Å.", "At a charge of 0 the defect can capture an electron from the conduction-band bottom, which frees 3.73 eV. The atoms then move, by 5.9 amu^½ Å in mass-weighted distance, and give 2.23 eV to phonons, so the emission peaks at 1.49 eV. Of that relaxation, 0.64 eV is the correction for the cell's size, mostly for the ions' polarisation beyond it. The motion and its forces are only those within the cell. By the forces that set off that motion, the phonons' mean energy is 38 meV, and so the Huang–Rhys factor is 59. That makes the band 0.69 eV wide at half its height in the cold, and 0.87 eV at 300 K. The two states' parabolas cross 0.25 eV up, which is the classical barrier to capture without light. Any error in HSE06's gap passes into these energies. Stiff modes rule the phonons' mean energy, so the Huang–Rhys factor is a lower bound. In our tests in GaN, this method's emission peaks were 0.15 to 0.9 eV too low.", "By this method a hole also traps itself in the perfect crystal, by 1.47 eV, so no more than the rest of its depth binds it to the defect.", "F₂ is taken as no richer than at 1000 K and 1 bar, and all else is at 0 K. With the Fermi level less than 2.61 eV below the conduction-band bottom its energy is below zero, so it would form until it had pushed the Fermi level back.", "Only the nearest neighbours are listed, so longer bonds may be left out. HSE06 often makes so wide a gap too narrow, by a few tenths of an eV or, in the widest, by over 2 eV, so levels may lie further from one edge or both than is given, and one just inside the true gap may be missed. The edges' error also passes into the formation energies of charged states, and of those with a shallow or localised carrier.", "With two or more holes, this defect may have a lower structure than the search found, since the atoms around it can then bond or move in more ways than were tried. So the values that this is likeliest to change aren't given, and the others are for the structures that were found."]}, "run_times": {"this_property": ["Our DFT code, r²SCAN single point (8 atoms, 98 k-points): 4 s on 4 vCPUs (AMD EPYC 9R45).", "Our DFT code, HSE06 single point with band energies (8 atoms, 50 k-points, bands at 1 k-point): 19 s on 16 vCPUs (AMD EPYC).", "Our DFT code, r²SCAN single point with band energies (8 atoms, 196 k-points, bands at 4 k-points): 7 s on 4 vCPUs (Intel Xeon).", "Our DFT code, r²SCAN DFPT Γ-point phonons, permittivity and Born charges with their ground state (8 atoms, 98 k-points, further k-points of its own for the field's response): 18 s on 16 vCPUs (AMD EPYC).", "pydefect, finite-size charge corrections, 21 runs: 2 to 4 s each on 4 vCPUs (AMD EPYC), summing to 54 s.", "Our DFT code, r²SCAN single point, 4 runs (48 atoms, 1 k-point): from 13 s to 17 s (charged cell) on 4 vCPUs (Intel Xeon), summing to 62 s.", "Our DFT code, r²SCAN single point with band energies (8 atoms, 196 k-points, bands at 16 k-points): 10 s on 4 vCPUs (Intel Xeon).", "Its runs, timed or not, include those on the perfect crystal, and any on an element, but not those behind its hull of competing phases."]}}